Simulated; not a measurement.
{"formula": "Sc8As3PTe4", "space_group": "R-3m", "property": "orbital make-up of the electronic states", "method": {"name": "r²SCAN, with Löwdin's projections of the states", "program": "our DFT code", "known_error": "In our tests on 61 crystals, our DFT code and VASP agreed within 0.05 eV on a centre and 1 point on a share nine times in ten, but another choice of orbitals often changes a share by 10 to 60% of itself, and typically moves a centre by 0.1 eV, or by 0.3 for an early metal's d and 0.7 for a metal's p."}, "notes": ["Our DFT code projects the states on free atoms' orbitals, made orthogonal by Löwdin's method, and our own script averages over energy, so counts and shares are approximate.", "A shell's centre is the mean energy of the middle 80% of its filled states, over all its element's atoms, and its marks are the means around their 10% and 90% points. Its count includes its share of the bonds, so a formally empty shell has one too.", "Energies are from the Fermi level, and states are counted down to −17 eV. A shell may have gaps between its marks, so its centre is a mean and needn't be a level. Weight in a distant band can pull a mark far out, and the centre too.", "Densities of states are of both spins, and are converged to about 5%, except beside narrow peaks and in dips. Those at the Fermi level are averaged over about 0.1 eV, so beside a steep edge they take in its tail.", "The rest of the states lies in shells that aren't named, such as most elements' outer s, or in no orbital, as between the atoms. Most metals' empty p shells aren't projected on, so their neighbours' counts and shares take in part of that weight.", "The d shell of Sc is wide enough to take in part of the neighbours' states, so its weight in the filled states and at the Fermi level can be too high.", "These states are calculated without spin–orbit coupling, which would split Te 5p."], "values": {"filled_shells": {"Sc 3d": {"electrons_per_atom": 1.9, "centre_eV": -2.91, "lower_mark_eV": null, "upper_mark_eV": -0.3}, "As 4s": {"electrons_per_atom": 1.6, "centre_eV": -11.54, "lower_mark_eV": -11.9, "upper_mark_eV": -10.8}, "As 4p": {"electrons_per_atom": 4.1, "centre_eV": -3.44, "lower_mark_eV": -5.1, "upper_mark_eV": -2.5}, "P 3p": {"electrons_per_atom": 4.1, "centre_eV": -3.6, "lower_mark_eV": -5.1, "upper_mark_eV": -2.7}, "Te 5s": {"electrons_per_atom": 1.7, "centre_eV": -12.32, "lower_mark_eV": -13.0, "upper_mark_eV": -11.2}, "Te 5p": {"electrons_per_atom": 4.7, "centre_eV": -3.94, "lower_mark_eV": -5.5, "upper_mark_eV": -2.3}}, "states_at_the_fermi_level_per_eV_per_atom": 0.47, "mean_states_per_eV_per_atom_in_ranges_from_the_fermi_level": {"−1.5 to 0 eV": 0.18, "−0.3 to 0 eV": 0.43, "0 to 0.3 eV": 0.46, "0 to 1.5 eV": 0.87}, "shares_at_the_fermi_level_percent": {"Sc 3d": 86, "Te 5p": 4, "As 4p": 2, "P 3p": 1, "the rest": 6}, "states_at_the_fermi_level_per_eV_per_atom_of_its_element": {"Sc 3d": 0.81, "As 4s": 0.004, "As 4p": 0.056, "P 3p": 0.047, "Te 5s": 0.004, "Te 5p": 0.082}}, "structure": {"cell": {"a": 7.924, "c": 20.021}, "sites": [["Sc", "6c", 0, 0, 0.2379], ["Sc", "18h", 0.1632, 0.8368, 0.5702], ["As", "9d", 0.5, 0, 0.5], ["P", "3b", 0, 0, 0.5], ["Te", "3a", 0, 0, 0], ["Te", "9e", 0.5, 0, 0]], "relaxed_in": "r²SCAN", "starting_structure": "a calculated one from the Alexandria database"}, "ground_state": {"method": "r²SCAN", "program": "our DFT code", "energy_above_hull_meV_per_atom": 38, "magnetic_order": "none"}, "notes_on_the_results": {"notes": ["Part of Sc 3d lies far down, among the s bands, which pull its lower mark down to −7.6 eV, so that isn't given as a value.", "Within 1.5 eV of the Fermi level the density of states, per eV and atom and averaged over about 0.1 eV, is highest (2.02) at the upper end of that range. Within 1.5 eV of the Fermi level it is lowest (0.039) at −1.10 eV."]}, "run_times": {"this_property": ["Our DFT code, r²SCAN single point with density of states (16 atoms, 6×6×6 k-mesh, 10×10×10 k-mesh for the density of states): 43 s on 16 vCPUs (AMD EPYC)."]}}